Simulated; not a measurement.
{"formula": "Fe5B6", "space_group": "Cmmm", "property": "orbital make-up of the electronic states", "method": {"name": "r²SCAN, with Löwdin's projections of the states", "program": "our DFT code", "known_error": "In our tests on 61 crystals, our DFT code and VASP agreed within 0.05 eV on a centre and 1 point on a share nine times in ten, but another choice of orbitals often changes a share by 10 to 60% of itself, and typically moves a centre by 0.1 eV, or by 0.3 for an early metal's d and 0.7 for a metal's p."}, "notes": ["Our DFT code projects the states on free atoms' orbitals, made orthogonal by Löwdin's method, and our own script averages over energy, so counts and shares are approximate.", "A shell's centre is the mean energy of the middle 80% of its filled states, over all its element's atoms, and its marks are the means around their 10% and 90% points. Its count includes its share of the bonds, so a formally empty shell has one too.", "Energies are from the Fermi level, and states are counted down to −12 eV, or −17 for B 2p. A shell may have gaps between its marks, so its centre is a mean and needn't be a level. Weight in a distant band can pull a mark far out, and the centre too.", "Densities of states are of both spins, and are converged to about 5%, except beside narrow peaks and in dips. Those at the Fermi level are averaged over about 0.1 eV, so beside a steep edge they take in its tail.", "The rest of the states lies in shells that aren't named, such as most elements' outer s, or in no orbital, as between the atoms. Most metals' empty p shells aren't projected on, so their neighbours' counts and shares take in part of that weight.", "The remaining notes are on the crystal's structure and ground state.", "r²SCAN puts the magnetic metals Cr, Fe and Co too low in energy beside many of their compounds, so one that has been made can seem unstable, most of all where that element is among its competing phases.", "r²SCAN can give a metal moments that are too large, or that the real one lacks, and can choose the wrong order."], "structure": {"cell": {"a": 2.931, "b": 20.336, "c": 2.904}, "sites": [["Fe", "2a", 0, 0, 0], ["Fe", "4i", 0, 0.3828, 0], ["Fe", "4j", 0, 0.1964, 0.5], ["B", "4i", 0, 0.275, 0], ["B", "4j", 0, 0.0898, 0.5], ["B", "4j", 0, 0.4579, 0.5]], "relaxed_in": "r²SCAN", "starting_structure": "a calculated one from the Alexandria database"}, "values": {"filled_shells": {"Fe 3d": {"electrons_per_atom": 6.7, "centre_eV": -3.18, "lower_mark_eV": -6.1, "upper_mark_eV": -0.9}, "B 2p": {"electrons_per_atom": 2.7, "centre_eV": -6.12, "lower_mark_eV": -10.9, "upper_mark_eV": -2.5}}, "states_at_the_fermi_level_per_eV_per_atom": 0.47, "mean_states_per_eV_per_atom_in_ranges_from_the_fermi_level": {"−1.5 to 0 eV": 0.4, "−0.3 to 0 eV": 0.46, "0 to 0.3 eV": 0.5, "0 to 1.5 eV": 0.63}, "shares_at_the_fermi_level_percent": {"Fe 3d": 84, "B 2p": 13, "the rest": 3}, "states_at_the_fermi_level_per_eV_per_atom_of_its_element": {"Fe 3d": 0.87, "B 2p": 0.11}}, "ground_state": {"method": "r²SCAN", "program": "our DFT code", "energy_above_hull_meV_per_atom": 54, "magnetic_order": "ferromagnetic"}, "notes_on_the_results": {"notes": ["Within 1.5 eV of the Fermi level the density of states, per eV and atom and averaged over about 0.1 eV, is highest (0.83) at +1.40 eV. Within 1.5 eV of the Fermi level it is lowest (0.35) at −0.75 eV."]}, "run_times": {"this_property": ["Our DFT code, r²SCAN single point with density of states (11 atoms, 12×12×12 k-mesh, 23×23×23 k-mesh for the density of states, spin-polarised): 77 s on 16 vCPUs (AMD EPYC)."]}}